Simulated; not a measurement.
{"formula": "KSr2F6", "space_group": "Immm", "property": "Bader charges", "method": {"name": "r²SCAN, with Bader's analysis of the density", "program": "our DFT code", "known_error": "In our tests on over 100 crystals, our DFT code's and VASP's mean charges of an element differed by 0.01 e in the median, and by about 0.3 e at most, in perchlorates, where our DFT code's match a calculation with all the electrons."}, "notes": ["Sites are numbered by element in the order of the structure's list, and are given only where an element's atoms differ by 0.05 e or more.", "A Bader charge is not an oxidation state: in a salt it's usually smaller, and in an alloy it also counts how the atoms share the space.", "Our own script averages the atoms' charges, and gives any maximum of the density on a bond between two like atoms of a non-metal or metalloid to those atoms.", "The remaining notes are on the crystal's structure and ground state.", "Where the moments lie on non-metals, the gap in r²SCAN can be far narrower than a hybrid functional's.", "r²SCAN can choose the wrong magnetic order, or give one to a crystal that really has none."], "caution": "The crystal's structure or ground state is in some doubt; see the notes after the results.", "values": {"mean_charges_e": {"K": 0.91, "Sr": 1.72, "F": -0.72}, "charges_of_unlike_sites_e": {"F1": -0.45, "F2": -0.86}, "mean_basin_volumes_Å3": {"K": 19.6, "Sr": 16.5, "F": 16.3}}, "structure": {"cell": {"a": 3.997, "b": 5.881, "c": 13.228}, "sites": [["K", "2a", 0, 0, 0], ["Sr", "4i", 0, 0, 0.3178], ["F", "4h", 0, 0.1666, 0.5], ["F", "8l", 0, 0.2524, 0.1702]], "relaxed_in": "r²SCAN", "starting_structure": "a calculated one from the Alexandria database"}, "ground_state": {"method": "r²SCAN", "program": "our DFT code", "energy_above_hull_meV_per_atom": 51, "magnetic_order": "ferromagnetic", "kind_of_order_is_decided_in_this_method": false}, "notes_on_the_results": {"notes": ["The basins leave out 3% of the cell, where the density is under 0.001 electrons per bohr³.", "The remaining notes are on the crystal's structure and ground state.", "The magnetic order is undecided, since the lowest states are too close to rank with confidence.", "The gap depends on the order: in r²SCAN and on the same k-points, another state, with opposed spins and no net moment, has a gap that is 0.10 eV wider."]}, "run_times": {"this_property": ["Our DFT code, r²SCAN single point with Bader charges (9 atoms, 432 k-points, spin-polarised): 22 s on 16 vCPUs (Intel Xeon)."]}}